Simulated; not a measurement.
{"formula": "Cs4Y3ScTe8", "space_group": "R-3m", "property": "relaxed structure and formation energy", "method": {"name": "r²SCAN+rVV10", "program": "dft"}, "notes": ["A learned potential took the relaxation's first steps, and DFT finished it. No distortion of lower symmetry was looked for, except any that an order of spins or orbitals brings, so the crystal may be unstable against one.", "The values with spin–orbit coupling rest on a further run, with no atom moved. All the others leave it out.", "The hull is built from a list of measured and predicted phases of these elements, in the same method. Most of those were relaxed by a learned potential and then loosely by DFT, which in a few left the potential's cell as it was.", "In our tests the cohesive energies of 22 transition metals missed by 0.4 eV per atom on average, and a compound carries its elements' errors in proportion.", "A label such as Cs1 counts that element's sites, in the structure's order.", "The formation energy is relative to bcc Cs, hcp Y (ferromagnetic in r²SCAN+rVV10, unlike the real metal; the moments lower that metal by about 40 meV per Y atom), hcp Sc (ferromagnetic in r²SCAN+rVV10, unlike the real metal; the moments lower that metal by about 40 meV per Sc atom) and trigonal Te.", "Our list of phases has no other structure of this formula, so none was compared.", "The gap in r²SCAN+rVV10 is typically 20 to 30% too narrow, by our tests.", "With spin–orbit coupling a gap in r²SCAN+rVV10 is usually too narrow, so it needn't be nearer the real one than the gap without."], "caution": "Some of these results are doubtful; see the notes after them.", "structure": {"cell": {"a": 8.918, "c": 26.526}, "sites": [["Cs", "3a", 0, 0, 0], ["Cs", "9e", 0.5, 0, 0], ["Y", "9d", 0.5, 0, 0.5], ["Sc", "3b", 0, 0, 0.5], ["Te", "6c", 0, 0, 0.231], ["Te", "18h", 0.1616, 0.8384, 0.5626]], "relaxed_in": "r²SCAN+rVV10", "before_relaxation": {"source": "a calculated one from the Alexandria database", "space_group": "R-3m", "cell": {"a": 9.025, "c": 26.691}, "sites": [["Cs", "3a", 0, 0, 0], ["Cs", "9e", 0.5, 0, 0], ["Y", "9d", 0.5, 0, 0.5], ["Sc", "3b", 0, 0, 0.5], ["Te", "6c", 0, 0, 0.2305], ["Te", "18h", 0.1615, 0.8385, 0.5621]]}}, "values": {"formation_energy_eV_per_atom": -1.619, "energy_above_hull_meV_per_atom": 7, "cohesive_energy_eV_per_atom": 4.14, "band_gap_eV": 1.39, "density_g_per_cm3": 5.08, "volume_Å3_per_atom": 38.06, "magnetic_order": "none", "formation_energy_with_spin_orbit_eV_per_atom": -1.612, "band_gap_with_spin_orbit_eV": 1.11, "dimensions_of_bonding": 3, "is_polar": false, "nearest_neighbours_Å": {"Sc–Te": 3.0, "Y–Te": 3.09, "Cs–Te": 3.74}, "neighbours": {"Cs1": "6 Te at 3.83 Å", "Cs2": "6 Te (2 at 3.74 and 4 at 3.75 Å)", "Y": "6 Te (2 at 3.09 and 4 at 3.10 Å) [YTe₆ octahedron, angles 84 to 96°]", "Sc": "6 Te at 3.00 Å [ScTe₆ octahedron]", "Te1": "3 Y at 3.09 Å and 3 Cs at 3.74 Å", "Te2": "1 Sc at 3.00 Å, 2 Y at 3.10 Å and 3 Cs (2 at 3.75 and 1 at 3.83 Å)"}, "lowest_mixture_of_other_formulas": [{"formula": "CsYTe2", "space_group": "P6_3/mmc", "share_of_atoms": 0.75, "formation_energy_eV_per_atom": -1.673, "structure_is_by_analogy": true}, {"formula": "CsScTe2", "space_group": "P6_3/mmc", "share_of_atoms": 0.25, "formation_energy_eV_per_atom": -1.485, "structure_is_from": "Alexandria"}], "energy_above_that_mixture_meV_per_atom": 7}, "notes_on_the_results": {"notes": ["Through its 6 Te, Y shares edges with 4 Y and 2 Sc. Through its 6 Te, Sc shares edges with 6 Y. That count leaves out Cs.", "No moments survive from a start with parallel spins.", "Whether the band gap is direct is left open, since the calculated cell is nearly 4 copies of a smaller one, whose bands it folds together."], "on_the_method": {"known_error": "On compounds with a large volume per atom in our tests, it missed measured formation enthalpies by 0.06 eV per atom and volumes by 1.7% on average. Its competing phases and elements may have used any of our builds. Put on one zero, their energies agreed within 0.13 meV per atom in nine of ten, but about one magnetic run in fifty ended in another state."}}, "run_times": {"relaxation_and_ground_state": ["The learned potential PET-MAD, first guess at the structure, which DFT may not use (16 atoms): 13 s on 4 vCPUs (AMD EPYC).", "r²SCAN+rVV10 single point, 2 runs (16 atoms, 16 k-points): 13 s and 46 s (spin-polarised) on 4 vCPUs (Intel Xeon).", "r²SCAN+rVV10 relaxation, 2 runs (16 atoms): 9 s (108 k-points, 2 steps) and 16 s (16 k-points, 6 steps) on 16 vCPUs.", "r²SCAN+rVV10 single point with band energies (16 atoms, 16 k-points, bands at 26 k-points): 8 s on 16 vCPUs (AMD EPYC).", "r²SCAN+rVV10 single point with band energies (16 atoms, 16 k-points, bands at 3 k-points): 14 s on 4 vCPUs (Intel Xeon).", "r²SCAN+rVV10+SOC single point with band energies, 2 runs (16 atoms, 16 k-points): 13 s (with a search for the band edges over many further k-points) and 15 s (bands at 9 k-points) on 16 vCPUs.", "Together these used 22 vCPU-minutes."]}}